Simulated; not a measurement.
{"formula": "Fe3Si", "space_group": "Fm-3m", "property": "relaxed structure and ground state", "method": {"name": "r²SCAN", "program": "dft", "in_general": "The crystal is relaxed with density functional theory in a plane-wave PAW code, using r²SCAN, a meta-GGA functional, with spin. DFT starts from a learned potential's guess (PET-MAD or PET-OMat) where that lies near the starting structure, and from the starting structure too where the guess goes far. A few collinear magnetic orders are tried wherever a moment survives, and the relaxation keeps the starting symmetry unless such an order lowers it. All this is at 0 K, for perfectly ordered crystals, without zero-point energy, spin–orbit coupling, a Hubbard U or long-range dispersion forces.", "caveats": ["In our tests r²SCAN made most magnetic metals' net moments too large, a few by over half. A weak moment can be several times too large, and even a large one may not be real.", "r²SCAN puts the magnetic metals Cr, Fe and Co too low in energy beside many of their compounds, so one that has been made can seem unstable, most of all where that element is among its competing phases. In our tests, the formation energies of CoSb, Co₂P, Zr₂Co, HfCo₂, FeGe, FeSi and Cr₃Si lay about 0.1 to 0.2 eV per atom above measured ones, but those of Pt's alloys with Cr or Fe (CrPt₃, FePt, FePt₃ and Fe₃Pt) lay about as far below."]}, "notes": ["r²SCAN puts the magnetic metals Cr, Fe and Co too low in energy beside many of their compounds, so one that has been made can seem unstable, most of all where that element is among its competing phases. In our tests, the formation energies of CoSb, Co₂P, Zr₂Co, HfCo₂, FeGe, FeSi and Cr₃Si lay about 0.1 to 0.2 eV per atom above measured ones, but those of Pt's alloys with Cr or Fe (CrPt₃, FePt, FePt₃ and Fe₃Pt) lay about as far below.", "In our tests r²SCAN made most magnetic metals' net moments too large, a few by over half. A weak moment can be several times too large, and even a large one may not be real."], "values": {"volume_Å3_per_atom": 11.1, "density_g_per_cm3": 7.31, "formation_energy_eV_per_atom": -0.202, "cohesive_energy_eV_per_atom": 4.87, "band_gap_eV": 0.0, "magnetic_order": "ferromagnetic", "net_spin_moment_μB_per_formula_unit": 6.55, "largest_atomic_spin_moment_μB": 2.65}, "structure": {"cell": {"a": 5.621}, "sites": [["Fe", "4a", 0, 0, 0], ["Fe", "8c", 0.25, 0.25, 0.25], ["Si", "4b", 0.5, 0.5, 0.5]], "relaxed_in": "r²SCAN", "starting_structure": "a measured one from the Crystallography Open Database", "before_relaxation": {"space_group": "Fm-3m", "cell": {"a": 5.662}, "sites": [["Fe", "4a", 0, 0, 0], ["Fe", "8c", 0.25, 0.25, 0.25], ["Si", "4b", 0.5, 0.5, 0.5]]}}, "measured": ["Measured at an unlisted temperature: a = 5.662 Å (Buschow et al., Journal of Magnetism and Magnetic Materials, 1983; COD 9015475). The relaxed volume is 2.2% smaller."], "notes_on_the_results": {"notes": ["Relaxed Fe₃Si: space group Fm-3m, 4 atoms in the primitive cell, 11.10 Å³ per atom, 7.31 g/cm³", "Neighbours: Fe1 has 8 Fe at 2.43 Å and 6 Si at 2.81 Å. Fe2 has 4 Si at 2.43 Å and 10 Fe (4 at 2.43 and 6 at 2.81 Å). Si has 14 Fe (8 at 2.43 and 6 at 2.81 Å). The shortest Si–Si distance is 3.97 Å.", "Formation energy: −0.202 eV per atom, from ferromagnetic bcc Fe (space group Im-3m) and Si (space group Fd-3m).", "Magnetism: ferromagnetic, with a net moment of 6.55 μB per formula unit (μ₀M = 1.718 T). The moments within atomic spheres, whose radii are about 0.4 of each atom's shortest bond and so grow with it, are Fe1 2.65, Fe2 2.14, Si −0.09 μB.", "This is the lowest state found from 14 collinear starts. On the structure relaxed from parallel spins, rougher runs with fewer k-points give the states these energies in meV per Fe, by the share of pairs that are opposed: parallel, 0; 1/4 of Fe1–Fe2 at 2.44 Å and 1/3 of Fe2–Fe2 at 2.81 Å, +80; 1/4 of Fe1–Fe2 at 2.44 Å and half of Fe2–Fe2 at 2.81 Å, +85; all of Fe1–Fe2 at 2.44 Å and none of Fe2–Fe2 at 2.81 Å (1.7 to 2.0 μB on Fe), +415. With each relaxed and with the full k-points, the best other state of short period lies 80 meV per Fe higher. An order that turns over less often, as with two layers up and two down, or unevenly, as with one spin in four, lies closer to parallel spins, at +60 meV per Fe with the full k-points, but isn't counted as the best other state. The list leaves out further states, from +151 up.", "Band gap (r²SCAN): none, so it is a metal. The density of states at the Fermi level, averaged over about 0.1 eV, is 0.69 per eV per atom. Its spin polarisation is 40%, in favour of the minority spin."]}, "run_times": {"this_calculation": ["r²SCAN single point, 16 runs: from 3 s (4 atoms, 9×9×9 k-mesh, light settings) to 49 s (8 atoms, 512 k-points, spin-polarised, light settings) on 4 vCPUs, summing to 4.4 min.", "r²SCAN single point, 3 runs (spin-polarised): from 13 s (8 atoms, 1,323 k-points) to 58 s (16 atoms, 490 k-points) on 16 vCPUs, summing to 95 s.", "r²SCAN relaxation (4 atoms, 1,024 k-points, spin-polarised, 7 steps): 31 s on 4 vCPUs (AMD EPYC).", "r²SCAN relaxation, 4 runs (spin-polarised): from 55 s (4 atoms, 17×17×17 k-mesh, 8 steps) to 2.5 min (16 atoms, 210 k-points, 7 steps) on 16 vCPUs, summing to 6.3 min.", "r²SCAN single point with band energies (4 atoms, 17×17×17 k-mesh, bands at 177 k-points, spin-polarised): 43 s on 4 vCPUs (Intel Xeon).", "Together these used 2.5 vCPU-hours."]}}